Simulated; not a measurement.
{"formula": "Co3Al4", "space_group": "R-3m", "property": "relaxed structure and formation energy", "method": {"name": "r²SCAN", "program": "dft", "known_error": "On magnetic metals in our tests, it missed measured formation enthalpies by 0.08 eV per atom and volumes by 2% on average. Its competing phases and elements may have used any of our builds. Put on one zero, their energies agreed within 0.13 meV per atom in nine of ten, but about one magnetic run in fifty ended in another state."}, "notes": ["A learned potential took the relaxation's first steps, and DFT finished it. No distortion of lower symmetry was looked for, except any that an order of spins or orbitals brings, so the crystal may be unstable against one.", "The hull is built from a list of measured and predicted phases of these elements, in the same method. Most of those were relaxed by a learned potential and then loosely by DFT, which in a few left the potential's cell as it was.", "In our tests the cohesive energies of 22 transition metals missed by 0.4 eV per atom on average, and a compound carries its elements' errors in proportion.", "The states at the Fermi level are averaged over about 0.1 eV.", "A label such as Co1 counts that element's sites, in the structure's order.", "The formation energy is relative to ferromagnetic fcc Co (lower in r²SCAN than its usual form) and fcc Al.", "r²SCAN puts the magnetic metals Cr, Fe and Co too low in energy beside many of their compounds, so one that has been made can seem unstable, most of all where that element is among its competing phases. In our tests, the formation energies of CoSb, Co₂P, Zr₂Co, HfCo₂, FeGe, FeSi and Cr₃Si lay about 0.1 to 0.2 eV per atom above measured ones, but those of Pt's alloys with Cr or Fe (CrPt₃, FePt, FePt₃ and Fe₃Pt) lay about as far below.", "r²SCAN can give a metal moments that are too large, or that the real one lacks, and can choose the wrong order."], "structure": {"cell": {"a": 4.083, "c": 17.849}, "sites": [["Co", "3a", 0, 0, 0], ["Co", "6c", 0, 0, 0.4335], ["Al", "6c", 0, 0, 0.1333], ["Al", "6c", 0, 0, 0.2923]], "relaxed_in": "r²SCAN", "before_relaxation": {"source": "a calculated one from the Open Quantum Materials Database", "space_group": "R-3m", "cell": {"a": 4.025, "c": 18.183}, "sites": [["Co", "3a", 0, 0, 0], ["Co", "6c", 0, 0, 0.4262], ["Al", "6c", 0, 0, 0.1329], ["Al", "6c", 0, 0, 0.2905]]}}, "values": {"formation_energy_eV_per_atom": -0.425, "energy_above_hull_meV_per_atom": 69, "cohesive_energy_eV_per_atom": 4.5, "band_gap_eV": 0.0, "states_at_fermi_level_per_eV_per_atom": 0.32, "unenhanced_sommerfeld_coefficient_mJ_per_K2_per_mol_of_atoms": 0.75, "density_g_per_cm3": 5.5, "volume_Å3_per_atom": 12.27, "magnetic_order": "ferromagnetic", "kind_of_order_is_decided_in_this_method": true, "net_moment_μB_per_formula_unit": 2.99, "dimensions_of_bonding": 3, "is_polar": false, "nearest_neighbours_Å": {"Co–Co": 2.37, "Co–Al": 2.38}, "neighbours": {"Co1": "8 Al (2 at 2.38 and 6 at 2.47 Å) [cube]", "Co2": "1 Co at 2.37 Å and 7 Al (3 at 2.43, 1 at 2.52 and 3 at 2.58 Å)", "Al1": "4 Co (1 at 2.38 and 3 at 2.43 Å) and 7 Al (3 at 2.64, 1 at 2.84 and 3 at 2.88 Å)", "Al2": "7 Co (3 at 2.47, 1 at 2.52 and 3 at 2.58 Å) and 7 Al (3 at 2.78, 1 at 2.84 and 3 at 2.88 Å)"}, "lowest_mixture_of_other_formulas": [{"formula": "CoAl", "space_group": "Pm-3m", "share_of_atoms": 0.667, "formation_energy_eV_per_atom": -0.537, "structure_is_from": "the Materials Project"}, {"formula": "Co2Al5", "space_group": "P6_3/mmc", "share_of_atoms": 0.333, "formation_energy_eV_per_atom": -0.408, "structure_is_from": "the Materials Project"}], "energy_above_that_mixture_meV_per_atom": 69}, "notes_on_the_results": {"notes": ["Another structure of this formula, one from Alexandria in space group R-3m too but with its atoms arranged differently, lies 30 meV per atom above the crystal."]}, "run_times": {"relaxation_and_ground_state": ["The learned potential PET-OMat, first guess at the structure, which DFT may not use (7 atoms): 8 s on 4 vCPUs (AMD EPYC).", "r²SCAN single point, 10 runs: from 6 s (7 atoms, 108 k-points, spin-polarised) to 18 s (7 atoms, 1,323 k-points, spin-polarised) on 4 vCPUs (AMD EPYC), summing to 1.8 min.", "r²SCAN single point, 9 runs (spin-polarised): from 6 s (14 atoms, 392 k-points, light settings) to 27 s (28 atoms, 216 k-points, light settings) on 16 vCPUs (AMD EPYC), summing to 1.8 min.", "r²SCAN relaxation, 4 runs (spin-polarised): from 11 s (7 atoms, 500 k-points, 8 steps) to 29 s (14 atoms, 240 k-points, 8 steps) on 16 vCPUs (AMD EPYC), summing to 72 s.", "r²SCAN relaxation (7 atoms, 500 k-points, 6 steps): 11 s on 4 vCPUs (AMD EPYC).", "r²SCAN single point with band energies (7 atoms, 1,323 k-points, bands at 264 k-points, spin-polarised): 13 s on 16 vCPUs (AMD EPYC).", "Together these used 60 vCPU-minutes."]}}